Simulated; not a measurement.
{"formula": "CdBeO2", "space_group": "I-42d", "property": "Pockels effect", "method": {"name": "r²SCAN perturbation theory for χ⁽²⁾, the Raman tensors, the Born charges and the vibrations at Γ, in a clamped cell at 0 K and at low optical frequency", "program": "The DFT code, with our own scripts for combining those by Veithen, Gonze and Ghosez's formula", "known_error": "In our tests on ten bulk crystals with gaps over 1.5 eV in r²SCAN, a main entry was typically 16% from the measured one and 0.6 to 1.3 times it, but three or four times off against films of AlN and GaN, and other entries were rougher."}, "notes": ["r is in Voigt's notation, with x, y and z along a, b and c. Symmetry gives the entries that aren't listed, and all change sign in the inverted crystal.", "Each largest value is over all polarisations of the light and directions of the field. The field's sense, which isn't given, is the one that makes r positive, and its parts' signs follow that.", "A field E changes the refractive index n by −n³rE/2.", "The remaining notes are on the crystal's structure and ground state.", "The gap of an oxide of Zn, Cd, In or tetravalent Sn in r²SCAN is often half the real one."], "structure": {"cell": {"a": 4.648, "c": 7.667}, "sites": [["Cd", "4a", 0, 0, 0], ["Be", "4b", 0, 0, 0.5], ["O", "8d", 0.3496, 0.25, 0.125]], "relaxed_in": "r²SCAN", "starting_structure": "a calculated one from the Alexandria database"}, "values": {"largest_r_pm_per_V": 2.33, "largest_n3r_pm_per_V": 20.4, "largest_n3r_over_the_permittivity_along_the_field_pm_per_V": 1.96, "of_the_largest_r": {"light_polarised": "at θ = 55° from z and φ = 45° from x", "field": "at θ = 55° from z and φ = 45° from x", "electrons_part_pm_per_V": 1.04, "ions_part_pm_per_V": 1.29, "clamped_permittivity_along_the_field": 11.5, "vibrations_that_give_most": [{"frequency_cm-1": 280, "part_pm_per_V": 0.43, "kinetic_energy": "58% on O, 26% on Cd and 15% on Be"}, {"frequency_cm-1": 700, "part_pm_per_V": 0.31, "kinetic_energy": "82% on Be and 18% on O"}, {"frequency_cm-1": 156, "part_pm_per_V": 0.17, "kinetic_energy": "58% on O, 27% on Cd and 15% on Be"}]}, "of_the_largest_n3r_over_the_permittivity": {"light_polarised": "at θ = 49° from z and φ = 45° from x", "field": "at θ = 76° from z and φ = 45° from x", "refractive_index": 2.059, "r_pm_per_V": 2.22, "electrons_part_pm_per_V": 0.99, "ions_part_pm_per_V": 1.23, "clamped_permittivity_along_the_field": 9.88, "vibrations_that_give_most": [{"frequency_cm-1": 280, "part_pm_per_V": 0.54, "kinetic_energy": "58% on O, 26% on Cd and 15% on Be"}, {"frequency_cm-1": 700, "part_pm_per_V": 0.39, "kinetic_energy": "82% on Be and 18% on O"}]}, "r_pm_per_V": {"r63": 2.02, "r41": 2.02}, "electrons_parts_pm_per_V": {"r63": 0.89, "r41": 0.9}, "ions_parts_pm_per_V": {"r63": 1.14, "r41": 1.11}, "refractive_indices_for_light_polarised": {"across c": 2.067, "along c": 2.048}}, "ground_state": {"method": "r²SCAN", "program": "dft", "energy_above_hull_meV_per_atom": 108, "magnetic_order": "none"}, "notes_on_the_results": {"notes": ["The electrons' response keeps r²SCAN's own gap, which is about 2.0 eV on its k-mesh, though a mesh can miss the band edges. The cell is clamped, as above its acoustic resonances, so the part that a piezoelectric strain adds is left out.", "The product n³r is largest for about the same light and field as r."]}, "run_times": {"this_property": ["r²SCAN DFPT Raman tensors and χ⁽²⁾ with their ground state (8 atoms, 5×5×5 k-mesh, 7×7×7 k-mesh for the density and further k-points of its own for the field's response): 83 s on 16 vCPUs (AMD EPYC).", "r²SCAN DFPT Γ-point phonons, permittivity and Born charges with their ground state (8 atoms, 200 k-points, further k-points of its own for the field's response): 33 s on 16 vCPUs (AMD EPYC).", "Together these used 31 vCPU-minutes."]}}